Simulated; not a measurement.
{"material": "amorphous In₆₇Al₃₃ oxide", "nominal_atomic_percent": {"Al": 13.2, "In": 26.8, "O": 60.0}, "how_its_cells_were_made": "The learned potential PET-MAD-S 1.6 cooled 6 melts of about 100 atoms (starting temperature 3200 to 3800 K) at 71 to 240 K/ps, with its pressure corrected to DFT's, to 45% of their starting temperature, and then to 300 K in a few ps. VASP, in r²SCAN+rVV10 without spin, then relaxed each glass's atoms and volume at 0 K. Springs kept the hot anions from pairing. So fast a quench leaves more disorder than a real glass has, and the composition may really crystallise or unmix.", "cell": "Number 6 of 6. One cell's values scatter about the glass's.", "atoms_in_the_cell": {"Al": 13, "In": 27, "O": 60}, "structure": {"method": "A learned potential's quench, last relaxed in r²SCAN+rVV10 by our DFT code.", "cubic_cell_side_angstrom": 10.804, "positions_angstrom": {"Al": [[6.12, 3.9, 1.31], [4.26, 7.32, 6.31], [3.79, 1.43, 3.48], [9.69, 9.58, 6.57], [6.9, 1.34, 3.07], [9.88, 3.16, 0.34], [7.39, 9.96, 0.67], [1.42, 2.44, 1.98], [10.29, 5.33, 5.94], [4.26, 4.93, 8.16], [4.13, 8.51, 10.25], [10.51, 0.12, 1.14], [7.27, 1.96, 9.96]], "In": [[5.57, 6.58, 2.48], [1.93, 3.1, 9.64], [2.56, 6.99, 4.05], [6.22, 9.65, 7.71], [0.24, 5.21, 2.85], [5.09, 4.2, 5.03], [10.3, 2.12, 7.82], [7.55, 7.01, 5.17], [2.82, 9.77, 2.21], [7.39, 1.45, 6.23], [3.16, 5.34, 0.59], [1.84, 10.51, 9.07], [10.36, 5.67, 9.31], [0.93, 7.68, 0.68], [10.21, 8.83, 3.67], [10.38, 1.16, 4.53], [1.72, 7.4, 7.93], [7.63, 4.45, 7.79], [1.7, 3.36, 5.43], [9.62, 9.42, 9.37], [6.4, 6.7, 9.9], [2.18, 10.12, 5.47], [4.72, 1.08, 0.34], [8.14, 3.92, 4.15], [8.67, 6.63, 0.97], [5.75, 9.51, 3.85], [3.83, 1.69, 7.53]], "O": [[8.47, 1.85, 4.14], [1.49, 6.19, 10.07], [4.15, 9.86, 0.59], [4.65, 4.7, 1.97], [3.2, 1.33, 9.67], [3.63, 2.9, 4.42], [9.34, 0.67, 6.52], [4.5, 6.98, 0.25], [0.65, 3.17, 3.37], [3.01, 10.61, 7.33], [5.75, 8.29, 6.07], [1.19, 5.44, 4.9], [9.49, 5.46, 4.24], [6.94, 3.47, 5.93], [7.31, 8.21, 0.33], [8.01, 2.44, 8.36], [8.3, 5.57, 9.52], [0.19, 8.98, 7.81], [3.58, 4.32, 9.59], [0.14, 9.94, 5.35], [5.13, 1.46, 2.35], [9.11, 10.25, 0.36], [8.4, 2.38, 0.34], [6.96, 3.11, 2.63], [4.23, 3.66, 6.95], [2.52, 8.62, 9.52], [5.39, 8.43, 9.05], [1.54, 8.74, 3.48], [4.19, 6.1, 5.04], [3.61, 6.48, 7.72], [9.92, 4.78, 1.1], [5.78, 0.84, 7.5], [7.0, 7.91, 3.33], [10.18, 7.32, 2.24], [5.85, 2.87, 10.65], [1.56, 1.32, 5.06], [3.78, 10.55, 4.09], [6.62, 0.29, 10.28], [6.88, 5.55, 1.03], [1.73, 2.58, 7.59], [2.7, 8.13, 6.0], [10.61, 3.52, 9.52], [4.21, 8.12, 3.01], [8.28, 9.39, 7.8], [0.34, 5.95, 7.41], [7.05, 10.54, 2.27], [0.11, 1.83, 0.97], [6.57, 5.41, 4.14], [10.21, 10.72, 2.83], [1.08, 9.81, 0.73], [8.61, 5.8, 6.57], [2.54, 1.14, 2.23], [1.99, 3.62, 0.86], [10.78, 0.56, 9.2], [8.95, 8.51, 5.32], [9.99, 7.57, 10.29], [1.94, 6.31, 2.09], [10.32, 3.5, 6.15], [6.28, 0.6, 4.65], [5.92, 5.45, 8.29]]}}, "density": {"method": "The volume that VASP's r²SCAN+rVV10 gave after the learned potential's quench.", "known_error": "It was 4% from the measured density (root mean square) in 45 oxide glasses and dense films.", "g_per_cm3": 5.81}, "thermal_conductivity": {"method": "Calculated by the harmonic theory of Allen and Feldman, in r²SCAN+rVV10 without spin, by our plane-wave PAW DFT code. That relaxed the cell's atoms again at its volume, to 0.003 eV/Å, and found its force constants by perturbation theory, at 500 eV and Γ. They were interpolated to 4×4×4 wavevectors, with the long-ranged forces of the Born charges. A mode's diffusivity sums its couplings to the others by the heat flux, and we gave that sum's delta function a Gaussian's standard deviation of 1.2 meV, which is four spacings of the lower half of the modes. The modes have Bose–Einstein statistics, and the structure is frozen at every temperature. Anharmonicity, the long free paths of sound waves, any electrons' heat and a film's interfaces are left out.", "known_error": "It usually reads low, and it failed its check on films. For about 55 bulk oxide glasses at room temperature, it gave a median 0.8 of the measured value, and 0.65 to 1.1 for eight in ten. About a quarter of those were measured as diffusivities, which we multiplied by our own heat capacities. For 19 oxide and nitride films the median was 0.8 too, but that range was 0.5 to 1.6, and it predicted the changes between one laboratory's films no better than assuming none. In–Zn and In–Ga–Zn oxides read 0.45 to 0.75, and no oxide of Hf or Zr could be checked. Other temperatures are nearly unchecked, and the cold values can be much lower still, as Si₃N₄'s was at 100 K.", "cautions": ["Some of these results are doubtful; see the notes after them."], "at_300_k_w_per_m_k": 0.786, "along_x_y_and_z_at_300_k_w_per_m_k": [0.8, 0.811, 0.747], "by_temperature_w_per_m_k": {"100 K": 0.422, "150 K": 0.566, "200 K": 0.666, "250 K": 0.737, "300 K": 0.786, "400 K": 0.846, "500 K": 0.88, "600 K": 0.899}, "notes_on_the_results": {"cautions": ["In this cell, the Bragg reflections are near or over our limit for a glass, so there may be some crystalline order."]}}, "dielectric_response": {"method": "Perturbation theory in r²SCAN+rVV10 by our DFT code, on a shifted 2×2×2 mesh, with the ions' part from the harmonic modes at Γ. One soft mode can dominate that part in a cell.", "known_error": "These weren't themselves checked against measurements. In 356 oxide cells both constants were a median 2% above those of a method in VASP, whose static constant erred by about 25% against measured oxides. That one was 1.6 to 1.8 times too high for five of nine films with much La or Zr, and only 0.4 to 0.6 of the four highest measured constants, those of Nb₂O₅, SrTa₂O₆, LaLuO₃ and a bismuth borate.", "electronic_dielectric_constant": 3.91, "static_dielectric_constant": 14.2, "mean_born_charges_e": {"Al": 2.78, "In": 3.21, "O": -2.05}}, "notes_on_the_results": {"remarks": ["1 of the 6 melts showed Bragg peaks at first, and ended amorphous only when cooled again, faster."]}, "run_times": ["r²SCAN+rVV10 relaxation, perturbation theory with a field and Allen–Feldman sums in our DFT code (100 atoms): 567 s on 16 vCPUs (AMD EPYC)."]}